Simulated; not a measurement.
{"formula": "Pt2VAl", "space_group": "P4/mmm", "property": "electric field gradients and quadrupole couplings", "method": {"name": "r²SCAN", "program": "dft", "known_error": "These runs use the DFT code's usual PAW data, as the ground state did."}, "notes": ["The gradients are for atoms at rest. Vzz is the tensor's principal value of largest size. A coupling is the size of eQVzz/h, for the isotope's tabulated quadrupole moment Q (Stone, IAEA, INDC(NDS)-0833, 2021).", "Spin–orbit coupling is left out, which can move the gradients at and beside Pt. In our tests it moved some heavy elements' by next to nothing, and Bi's in Bi₂Se₃ by over half.", "We haven't compared a gradient at Pt with measurement, so the known error doesn't cover it.", "The gradients are those of the magnetic state, whose order, uneven filling of the orbitals or slight distortion can give a site a gradient or an asymmetry that the structure's symmetry forbids. Where it makes a site's atoms differ, the largest is given. An NQR line leaves out the hyperfine field of that order, which would split it.", "The remaining notes are on the crystal's structure and ground state.", "r²SCAN can give a metal moments that are too large, or that the real one lacks, and can choose the wrong order."], "caution": "Some of these results are doubtful; see the notes after them.", "structure": {"cell": {"a": 2.818, "c": 7.279}, "sites": [["Pt", "2g", 0, 0, 0.2686], ["V", "1c", 0.5, 0.5, 0], ["Al", "1d", 0.5, 0.5, 0.5]], "relaxed_in": "r²SCAN", "starting_structure": "a calculated one from the Alexandria database"}, "values": {"sites": {"Pt": {"Vzz_1e21_V_per_m2": 5.91, "asymmetry": 0.0, "Vzz_axis": "along c"}, "V": {"Vzz_1e21_V_per_m2": -1.03, "asymmetry": 0.0, "isotope": "51V", "quadrupole_coupling_size_MHz": 1.29, "highest_NQR_line_MHz": 0.277}, "Al": {"Vzz_1e21_V_per_m2": -0.24, "asymmetry": 0.0, "isotope": "27Al", "quadrupole_coupling_size_MHz": 0.847, "highest_NQR_line_MHz": 0.254}}}, "ground_state": {"method": "r²SCAN", "program": "dft", "energy_above_hull_meV_per_atom": 31, "magnetic_order": "antiferromagnetic"}, "notes_on_the_results": {"notes": ["By Löwdin's projections in the DFT code, Pt's d orbitals hold 9.01 electrons, and dxy + dx²−y² − (dxz + dyz)/2 − dz² is −0.05, with z along the axis of Vzz. These counts move charge from anions to cations, so they compare only between sites with like neighbours, and to about 0.03 electron. A positive imbalance makes Vzz more positive, but uneven p orbitals, which aren't counted, often outweigh it.", "The gradient at Pt is what is left of large parts that cancel.", "At V and Al, a coarser mesh of k-points may change the gradient by up to a quarter, or by 0.04 × 10²¹ V/m² where it is small."]}, "run_times": {"this_property": ["r²SCAN single point with electric field gradients (8 atoms, 3,388 k-points, spin-polarised): 60 s on 16 vCPUs (Intel Xeon).", "r²SCAN single point with electric field gradients on a coarser k-mesh as a check (8 atoms, 1,536 k-points, spin-polarised): 68 s on 4 vCPUs (Intel Xeon).", "r²SCAN single point (8 atoms, 810 k-points, spin-polarised): 26 s on 4 vCPUs (AMD EPYC).", "Together these used 22 vCPU-minutes."]}}